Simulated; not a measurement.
{"material": "amorphous In₅₂Zn₄₈ oxide", "family": "amorphous oxide semiconductors", "design": {"base": "In", "second": "Zn", "second_percent": 48, "third": null, "third_percent": 0, "fourth": null, "fourth_percent": 0}, "nominal_atomic_percent": {"In": 23.01, "O": 55.75, "Zn": 21.24}, "method": "One cell of this glass, which learned potentials quenched from the melt and DFT then relaxed. One cell's values scatter about the glass's. Springs kept the hot anions from pairing. So fast a quench leaves more disorder than a real glass has, and the composition may really crystallise or unmix. VASP then calculated the cells in r²SCAN+rVV10 at one k-point, without spin. A learned potential proposes how the ions follow a strain or a field, and directions in which it slides are pinned. That can leave one cell's modulus a fifth too high. The moduli are Voigt's averages, an upper bound. Neighbours are counted within 1.32 times the cation's usual distance to its three nearest anions, and their means are over the cations. The mean bond length averages each kind of bond's median. The formation energy is from the elements' crystals and molecules, with no correction. The electrons' responses are plain r²SCAN's. The spectrum is of independent electrons on a finer mesh, with the empty bands raised by HSE06's shift. Tauc's line is fitted where α is 30,000 to 200,000 per cm, and no gap is given where it ends well below the cells' lowest transitions. The index is at 633 nm, from ε∞ in a finite field, with that spectrum's dispersion.", "check_against_measurements": {"summary": "Against measurements on dense films and bulk glasses of oxides and oxynitrides, this method's mean error, and its root-mean-square error in a change, were: density 1% low and 5% (45 cases); Young's modulus 18% low and 21% (29 cases); index 1% high and 3% (34 cases); dielectric constant κ 3% low and 37% (76 cases); Tauc gap 13% low and 23% (31 cases, and 1 with no value). Over amorphous materials of all sorts, they were 1% high and 2% for 50 bond lengths, and 1% high and 13% for 53 coordination numbers. No formation energy or thermal conductivity was compared.", "properties": {"density": {"bar": "met", "least_change_taken_as_resolved": "12%"}, "Young's modulus": {"bar": "missed, with an error in a change of 21% (23% among films), against a bar of 11% and 64% for predicting no change", "least_change_taken_as_resolved": "26%"}, "refractive index": {"bar": "missed, with an error in a change of 4.1% among films, against a bar of 3.5% and 19% for predicting no change", "least_change_taken_as_resolved": "7%"}, "dielectric constant κ": {"bar": "missed, with an error in a change of 37% (45% among films), against a bar of 15% and 90% for predicting no change", "least_change_taken_as_resolved": "57%"}, "mean bond length": {"bar": "missed, with an error in a change of 2.7% among films, against a bar of 2% and 22% for predicting no change", "least_change_taken_as_resolved": "4%"}, "mean coordination number": {"bar": "missed, with an error in a change of 13% (15% among films), against a bar of 10% and 69% for predicting no change", "least_change_taken_as_resolved": "17%"}}}, "atoms_in_the_cell": {"In": 24, "O": 58, "Zn": 22}, "density_g_per_cm3": 6.52, "mean_coordination": 4.935, "mean_bond_length_angstrom": 2.097, "formation_energy_ev_per_atom": -1.683, "failures": ["It gave no elastic constants. They came out unstable, which this method's noise can cause."], "structure_from_the_learned_potential": {"cubic_cell_side_angstrom": 10.953, "positions_angstrom": {"In": [[3.226, 6.412, 4.733], [6.835, 1.011, 0.251], [8.725, 10.592, 5.524], [6.755, 9.373, 2.245], [0.6, 9.189, 5.057], [6.139, 4.083, 4.024], [5.979, 10.404, 8.363], [0.562, 3.976, 10.914], [3.71, 2.539, 9.973], [3.374, 3.23, 5.062], [3.072, 0.389, 7.132], [10.562, 4.766, 3.508], [9.023, 4.691, 6.351], [1.338, 3.267, 7.914], [8.049, 7.972, 7.338], [4.02, 9.995, 0.223], [4.438, 5.265, 7.555], [8.624, 7.347, 4.003], [2.657, 6.38, 10.325], [4.1, 1.54, 2.304], [9.045, 1.746, 8.703], [2.87, 8.158, 7.519], [5.654, 0.422, 5.144], [7.964, 4.611, 9.498]], "O": [[0.135, 0.404, 1.405], [2.264, 4.37, 9.52], [4.259, 4.898, 3.722], [8.61, 6.072, 7.997], [1.523, 9.894, 6.894], [10.552, 3.478, 1.836], [1.103, 6.064, 0.767], [5.625, 0.157, 1.723], [5.321, 8.429, 0.626], [6.952, 4.175, 2.018], [8.135, 10.214, 0.897], [8.513, 9.426, 3.643], [8.383, 1.535, 2.567], [10.735, 10.483, 9.618], [5.592, 9.518, 4.022], [10.636, 0.05, 4.457], [0.585, 8.612, 3.036], [2.64, 4.869, 6.364], [7.36, 7.033, 5.604], [3.038, 10.688, 2.049], [8.0, 2.711, 10.584], [9.834, 5.138, 10.357], [9.773, 8.976, 6.525], [3.963, 9.7, 8.291], [1.971, 2.133, 6.206], [1.929, 2.326, 0.427], [8.061, 4.319, 4.549], [7.523, 1.302, 5.395], [5.277, 3.978, 6.085], [2.357, 1.493, 8.79], [3.562, 10.868, 5.111], [6.715, 7.242, 2.679], [3.387, 7.765, 3.107], [9.395, 6.253, 2.335], [10.325, 3.21, 4.953], [2.47, 2.745, 3.108], [5.184, 1.089, 7.151], [10.906, 4.796, 7.479], [4.448, 7.166, 6.29], [1.349, 7.284, 8.789], [4.224, 6.808, 8.999], [3.93, 5.59, 0.976], [2.238, 8.791, 0.204], [10.107, 6.16, 5.081], [1.732, 7.53, 5.76], [7.758, 0.255, 9.286], [6.874, 9.705, 6.506], [9.897, 7.938, 10.15], [5.046, 2.204, 4.056], [5.153, 3.771, 8.912], [5.011, 0.509, 10.049], [9.948, 0.918, 6.996], [7.079, 8.602, 9.083], [4.867, 2.688, 0.739], [10.824, 2.565, 9.397], [7.98, 3.356, 7.765], [1.598, 5.488, 3.499], [6.761, 5.801, 10.704]], "Zn": [[5.86, 8.224, 5.414], [0.811, 1.017, 10.335], [0.803, 5.935, 6.217], [9.445, 10.862, 2.367], [8.617, 2.407, 4.247], [0.233, 1.572, 5.497], [10.797, 10.277, 7.737], [1.576, 7.133, 2.369], [5.862, 7.409, 9.982], [7.602, 5.944, 1.561], [5.541, 4.451, 0.578], [3.635, 9.628, 3.65], [8.717, 9.535, 10.141], [10.146, 6.713, 0.631], [8.602, 3.084, 1.48], [2.894, 4.526, 2.283], [6.107, 2.766, 7.402], [4.824, 7.063, 1.988], [10.462, 6.33, 8.831], [1.274, 9.866, 1.742], [0.94, 1.953, 2.179], [0.704, 8.806, 9.983]]}}, "structure_relaxed_by_dft": {"cubic_cell_side_angstrom": 10.927, "positions_angstrom": {"In": [[3.214, 6.393, 4.723], [6.909, 0.991, 0.325], [8.704, 10.582, 5.515], [6.715, 9.372, 2.241], [0.602, 9.146, 5.046], [6.128, 4.064, 4.01], [5.981, 10.416, 8.363], [0.546, 3.964, 10.887], [3.71, 2.558, 9.973], [3.357, 3.223, 5.051], [3.058, 0.396, 7.112], [10.555, 4.772, 3.507], [9.003, 4.658, 6.325], [1.344, 3.267, 7.896], [8.03, 7.952, 7.316], [3.907, 9.917, 10.877], [4.43, 5.249, 7.56], [8.595, 7.33, 3.997], [2.626, 6.38, 10.306], [4.094, 1.499, 2.306], [9.044, 1.747, 8.691], [2.867, 8.142, 7.529], [5.637, 0.415, 5.088], [7.887, 4.588, 9.454]], "O": [[0.155, 0.364, 1.388], [2.289, 4.359, 9.492], [4.261, 4.896, 3.712], [8.548, 6.041, 7.966], [1.548, 9.856, 6.901], [10.536, 3.479, 1.844], [1.065, 6.019, 0.753], [5.778, 0.313, 1.908], [5.283, 8.49, 0.618], [6.936, 4.157, 2.002], [8.135, 10.144, 0.896], [8.483, 9.412, 3.653], [8.431, 1.537, 2.507], [10.708, 10.456, 9.595], [5.553, 9.477, 4.013], [10.633, 0.037, 4.443], [0.573, 8.579, 3.021], [2.633, 4.847, 6.377], [7.329, 7.005, 5.591], [3.108, 10.608, 1.903], [7.983, 2.704, 10.549], [9.765, 5.093, 10.334], [9.757, 8.95, 6.508], [3.92, 9.686, 8.473], [1.97, 2.121, 6.209], [1.902, 2.333, 0.438], [8.052, 4.326, 4.514], [7.496, 1.317, 5.346], [5.276, 3.989, 6.089], [2.384, 1.475, 8.792], [3.522, 10.832, 5.077], [6.692, 7.238, 2.663], [3.352, 7.74, 3.097], [9.377, 6.246, 2.336], [10.308, 3.215, 4.944], [2.451, 2.701, 3.13], [5.151, 1.064, 7.121], [10.86, 4.767, 7.466], [4.422, 7.166, 6.294], [1.321, 7.233, 8.734], [4.202, 6.806, 8.98], [3.9, 5.625, 0.966], [2.194, 8.671, 0.161], [10.088, 6.167, 5.08], [1.739, 7.516, 5.749], [7.762, 0.253, 9.268], [6.85, 9.697, 6.495], [9.831, 7.894, 10.095], [5.014, 2.21, 4.078], [5.205, 3.772, 8.918], [5.059, 0.573, 10.096], [9.92, 0.916, 6.968], [7.042, 8.597, 9.045], [4.701, 2.805, 0.826], [10.824, 2.551, 9.364], [7.967, 3.325, 7.727], [1.622, 5.444, 3.486], [6.744, 5.813, 10.682]], "Zn": [[5.831, 8.198, 5.405], [0.83, 1.0, 10.321], [0.798, 5.938, 6.238], [9.451, 10.796, 2.375], [8.612, 2.407, 4.191], [0.244, 1.573, 5.468], [10.779, 10.257, 7.713], [1.559, 7.085, 2.354], [5.842, 7.415, 9.977], [7.588, 5.93, 1.559], [5.52, 4.478, 0.574], [3.615, 9.601, 3.591], [8.691, 9.509, 10.096], [10.095, 6.685, 0.616], [8.608, 3.127, 1.458], [2.928, 4.461, 2.251], [6.104, 2.742, 7.362], [4.804, 7.081, 1.971], [10.402, 6.283, 8.806], [1.312, 9.815, 1.731], [0.917, 1.933, 2.187], [0.66, 8.752, 9.918]]}}, "run_times": ["melt and quench on the learned potential PET-MAD-S 1.6, 6 runs (97 to 104 atoms): 8,099 to 9,887 s each on 4 vCPUs (AMD EPYC).", "r²SCAN+rVV10 relaxation in VASP, 6 runs (97 to 104 atoms): 740 to 19,221 s each on 16 vCPUs (AMD EPYC, Intel Xeon).", "r²SCAN response to a field in VASP, 4 runs (97 to 104 atoms): 2,569 to 4,604 s each on 16 vCPUs (AMD EPYC, Intel Xeon).", "r²SCAN+rVV10 force constants in VASP, 4 runs (97 to 104 atoms): 1,360 to 2,734 s each on 16 vCPUs (AMD EPYC, Intel Xeon).", "r²SCAN+rVV10 elastic constants in VASP, 5 runs (97 to 104 atoms): 2,463 to 2,932 s each on 16 vCPUs (AMD EPYC, Intel Xeon).", "HSE06 levels in VASP, 4 runs (97 to 104 atoms): 272 to 433 s each on 16 vCPUs (AMD EPYC, Intel Xeon).", "r²SCAN optical spectrum in VASP, 4 runs (97 to 104 atoms): 1,494 to 2,306 s each on 16 vCPUs (AMD EPYC).", "r²SCAN+rVV10 elastic constants in VASP, with no result: 2,871 s on 16 vCPUs (AMD EPYC)."]}